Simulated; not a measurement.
{"formula": "AgZn3GaS5", "space_group": "P1", "property": "dielectric response", "method": {"name": "r²SCAN perturbation theory, at 0 K", "program": "dft", "known_error": "In our tests against measurements, in r²SCAN, electronic permittivities over 5, in transition metals' compounds, were typically 16% too high (12 crystals), and static ones under 20 in those compounds were 13% off (10, mostly measured at room temperature)."}, "notes": ["The indices and the reflectance, at normal incidence, hold well below the gap and above the vibrations, and the polarisability is by Clausius and Mossotti's relation. A single permittivity is a mean over directions, and the single index and the reflectance follow from the mean electronic permittivity. The principal indices are listed lowest first, and the birefringence is their spread.", "Tensors have x along a and y in the plane of a and b, and a Born tensor is that of the atom at its site's listed position, with a row for each direction of the field. An element's sites are numbered in the structure's order.", "The listed frequencies are harmonic, at Γ and transverse, with each degenerate set given once. Stability away from Γ wasn't calculated.", "The static permittivity is for a cell that keeps its shape, so it leaves out any part from a piezoelectric strain.", "The remaining notes are on the crystal's structure and ground state.", "r²SCAN puts Cu's and Ag's filled d levels too high, so such a compound's gap is typically 0.6 to 1.1 eV too narrow, and can close."], "caution": "Some of these results are doubtful; see the notes after them.", "values": {"static_permittivity": 8.65, "electronic_permittivity": 5.7, "ionic_permittivity": 2.96, "refractive_index": 2.39, "principal_refractive_indices": [2.376, 2.38, 2.404], "birefringence": 0.028, "reflectance_below_the_gap": 0.168, "electronic_polarisability_Å3_per_formula_unit": 29.7, "static_permittivity_tensor": [[8.87, 0, 0.02], [0, 8.53, -0.03], [0.02, -0.03, 8.56]], "electronic_permittivity_tensor": [[5.78, 0.01, 0], [0.01, 5.65, -0.01], [0, -0.01, 5.66]], "born_charges_e": [{"site": "Ag1", "mean": 0.93, "tensor": [[0.98, 0.03, -0.01], [0.02, 0.94, 0.02], [0.01, 0.01, 0.88]]}, {"site": "Ag2", "mean": 0.93, "tensor": [[0.98, 0, 0], [0, 0.92, -0.03], [-0.01, -0.03, 0.88]]}, {"site": "Zn1", "mean": 2.03, "tensor": [[2.08, -0.05, -0.09], [-0.01, 2.14, -0.09], [0.08, 0.06, 1.86]]}, {"site": "Zn2", "mean": 2.02, "tensor": [[2.09, 0.1, 0.01], [-0.05, 1.86, -0.03], [0.01, -0.07, 2.11]]}, {"site": "Zn3", "mean": 2.02, "tensor": [[2.05, 0.01, -0.03], [0.01, 2.11, 0.06], [0.01, -0.08, 1.91]]}, {"site": "Zn4", "mean": 2.03, "tensor": [[2.11, 0.07, -0.03], [-0.02, 1.95, 0.04], [0.09, 0.11, 2.04]]}, {"site": "Zn5", "mean": 2.03, "tensor": [[2.1, -0.12, 0.01], [0.05, 1.92, 0.03], [0, -0.02, 2.08]]}, {"site": "Zn6", "mean": 2.02, "tensor": [[2.05, 0.01, 0.05], [0.02, 2.0, 0.06], [-0.02, -0.07, 2.0]]}, {"site": "Ga1", "mean": 2.66, "tensor": [[2.75, -0.08, -0.05], [-0.05, 2.6, 0.01], [-0.02, 0.04, 2.63]]}, {"site": "Ga2", "mean": 2.66, "tensor": [[2.75, -0.02, -0.01], [-0.04, 2.53, -0.06], [-0.03, -0.05, 2.71]]}, {"site": "S1", "mean": -1.9, "tensor": [[-1.39, 0.03, 0.11], [0.04, -2.08, -0.03], [0.06, -0.18, -2.24]]}, {"site": "S2", "mean": -2.07, "tensor": [[-2.09, -0.13, 0], [-0.13, -2.28, -0.04], [-0.02, 0.03, -1.83]]}, {"site": "S3", "mean": -1.89, "tensor": [[-2.05, 0.16, 0.01], [0.18, -1.52, -0.06], [-0.01, 0.02, -2.1]]}, {"site": "S4", "mean": -1.91, "tensor": [[-2.06, -0.01, -0.35], [-0.02, -1.91, 0.36], [-0.35, 0.42, -1.76]]}, {"site": "S5", "mean": -1.91, "tensor": [[-2.4, -0.13, 0.29], [-0.13, -1.75, -0.2], [0.25, -0.24, -1.58]]}, {"site": "S6", "mean": -1.91, "tensor": [[-1.38, -0.04, 0.09], [-0.03, -2.13, 0.24], [0.03, 0.18, -2.21]]}, {"site": "S7", "mean": -2.0, "tensor": [[-2.07, 0.01, 0.07], [-0.02, -1.95, -0.13], [0.04, 0.01, -1.98]]}, {"site": "S8", "mean": -1.93, "tensor": [[-2.07, -0.22, -0.2], [-0.26, -1.45, -0.12], [-0.18, -0.12, -2.27]]}, {"site": "S9", "mean": -1.91, "tensor": [[-2.05, 0.2, -0.19], [0.27, -2.11, -0.3], [-0.18, -0.24, -1.56]]}, {"site": "S10", "mean": -1.91, "tensor": [[-2.37, 0.16, 0.3], [0.15, -1.8, 0.24], [0.23, 0.24, -1.57]]}], "infrared_active_frequencies_cm-1": [48, 51, 60, 62, 64, 70, 77, 81, 83, 84, 92, 96, 100, 102, 109, 111, 117, 117, 138, 146, 156, 162, 170, 175, 176, 178, 186, 233, 245, 248, 249, 255, 257, 261, 264, 274, 280, 283, 292, 294, 300, 305, 307, 309, 316, 321, 327, 333, 335, 338, 346, 347, 354, 357, 361, 364, 369], "permittivity_that_each_adds": [0.0, 0.0, 0.0, 0.0, 0.0, 0.0, 0.01, 0.0, 0.0, 0.01, 0.01, 0.01, 0.0, 0.0, 0.0, 0.0, 0.01, 0.0, 0.0, 0.01, 0.07, 0.0, 0.07, 0.03, 0.01, 0.03, 0.01, 0.02, 0.06, 0.31, 0.32, 0.08, 0.31, 0.12, 0.15, 0.08, 0.05, 0.21, 0.09, 0.13, 0.16, 0.04, 0.05, 0.01, 0.04, 0.04, 0.06, 0.03, 0.02, 0.02, 0.0, 0.08, 0.0, 0.06, 0.01, 0.08, 0.02], "other_optical_frequencies_cm-1": [], "highest_polar_longitudinal_frequency_cm-1": 383}, "structure": {"cell": {"a": 6.339, "b": 6.667, "c": 10.193, "alpha": 70.97, "beta": 90, "gamma": 89.96}, "sites": [["Ag", "1a", 0, 0, 0], ["Ag", "1a", 0.4981, 0.1329, 0.4015], ["Zn", "1a", 0.0056, 0.7866, 0.407], ["Zn", "1a", 0.0064, 0.4077, 0.1982], ["Zn", "1a", 0.497, 0.3434, 0.9973], ["Zn", "1a", 0.5087, 0.9243, 0.8072], ["Zn", "1a", 0.512, 0.5241, 0.6027], ["Zn", "1a", 1.0029, 0.596, 0.8029], ["Ga", "1a", 0.0052, 0.1915, 0.6002], ["Ga", "1a", 0.5057, 0.7268, 0.2027], ["S", "1a", 0.1007, 0.1283, 0.4016], ["S", "1a", 0.1356, 0.5154, 0.6051], ["S", "1a", 0.1349, 0.3567, 1.0011], ["S", "1a", 0.1393, 0.9303, 0.784], ["S", "1a", 0.1457, 0.7206, 0.2161], ["S", "1a", 0.6025, 0.9985, 0.0085], ["S", "1a", 0.6338, 0.6, 0.7976], ["S", "1a", 0.6369, 0.7737, 0.4], ["S", "1a", 0.6377, 0.4181, 0.1877], ["S", "1a", 0.6456, 0.1926, 0.6179]], "relaxed_in": "r²SCAN", "starting_structure": "a calculated one from the Materials Project"}, "ground_state": {"method": "r²SCAN", "program": "dft", "energy_above_hull_meV_per_atom": 13, "magnetic_order": "none"}, "notes_on_the_results": {"notes": ["The k-mesh may be coarse for the vibrations. It wasn't refined further, since a small error in their forces would change the static permittivity by under 4%.", "Of the 2.96 that the ions add to the mean permittivity, 0.32 comes from the vibration at 249 cm⁻¹ (kinetic energy 80% S and 11% Zn), 0.31 from that at 248 cm⁻¹ (75% S and 17% Zn) and 0.31 from that at 257 cm⁻¹ (75% S and 15% Zn). The polar vibrations' mean frequency, weighted by what each adds and taken over inverse squares, is 258 cm⁻¹. That leaves out those under 156 cm⁻¹, which together add only 0.08.", "The lowest optical vibration's kinetic energy is 71% Ag, 14% S and 12% Zn, and the highest one's 80% S and 18% Ga."]}, "run_times": {"this_property": ["r²SCAN DFPT Γ-point phonons, permittivity and Born charges with their ground state (20 atoms, 36 k-points, further k-points of its own for the field's response): 3.8 min on 16 vCPUs (AMD EPYC)."]}}